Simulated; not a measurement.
{"formula": "NaCoF3", "space_group": "Cmcm", "property": "band gap and magnetic moments under pressure", "method": {"name": "r²SCAN+U (U = 2.3 eV on Co), from cells of slightly less and more volume with the shape and atoms relaxed, at 0 K", "program": "dft", "known_error": "In our tests of r²SCAN on nine mostly stiff crystals without moments, the gap's dE/d ln V was on average 1.0 eV from the measured one and its dE/dP 7 meV per GPa, though a soft crystal's error per GPa can be many times that, and those tests say nothing of a magnet's slopes."}, "notes": ["The remaining notes are on the crystal's structure and ground state.", "A real form can lie above another if it is made at high pressure or temperature. DFT can also misrank two forms, as r²SCAN puts rutile above anatase, and hcp Co above bcc.", "In our tests on five chlorides and bromides, the gap in r²SCAN with a U was up to 1.5 eV too narrow. We have tested no fluoride, whose gap may be several eV too narrow.", "r²SCAN+U can choose the wrong magnetic order, or give one to a crystal that really has none."], "caution": "Some of these results are doubtful; see the notes after them.", "structure": {"cell": {"a": 3.064, "b": 9.943, "c": 7.483}, "sites": [["Na", "4c", 0, 0.2528, 0.25], ["Co", "4a", 0, 0, 0], ["F", "4c", 0, 0.9219, 0.25], ["F", "8f", 0, 0.3696, 0.5613]], "relaxed_in": "r²SCAN+U (U = 2.3 eV on Co)", "starting_structure": "a calculated one from the Materials Project"}, "values": {"gap_slope_with_pressure_meV_per_GPa": -11.8, "gap_slope_with_log_volume_eV": 0.83, "least_direct_gap_slope_with_log_volume_eV": 0.77, "log_moment_slope_with_log_volume": 0.01, "hydrostatic_bulk_modulus_GPa": 70.2}, "ground_state": {"method": "r²SCAN+U", "program": "dft", "energy_above_hull_meV_per_atom": 15, "band_gap_eV": 3.84, "magnetic_order": "antiferromagnetic"}, "notes_on_the_results": {"notes": ["With 2% less and more volume (steps of 0.02 in ln V), and the shape and atoms relaxed, in the same magnetic order, the pressure changes by +1.48 and −1.33 GPa, which is a bulk modulus of 70.2 GPa. Each 1% of volume changes a by 0.28%, b by 0.50% and c by 0.23%.", "The r²SCAN+U gap changes by −17 meV when squeezed and by +16 meV when stretched, so dE/d ln V is 0.83 eV and dE/dP is −11.8 meV per GPa.", "The least direct gap changes by −16 meV when squeezed and by +15 meV when stretched, so its dE/d ln V is 0.77 eV and its dE/dP is −11.0 meV per GPa.", "The integral of the spin density's size, which is 0.60 μB per atom, changes by −0.02% when squeezed and by +0.02% when stretched, so d ln m/d ln V is 0.01.", "A slope of under 1 eV in the volume is within the method's error, so even its sign is unsure.", "The remaining notes are on the crystal's structure and ground state.", "The crystal lies 15 meV per atom above another structure of this formula, a measured one (COD 1546379) in space group Pnma."]}, "run_times": {"this_property": ["r²SCAN+U relaxation in a fixed cell, 6 runs (10 atoms, 400 k-points, spin-polarised): from 13 s (3 steps) to 1.9 min (4 steps) on 16 vCPUs, summing to 4.7 min.", "r²SCAN+U single point with band energies, 3 runs (10 atoms, 400 k-points, spin-polarised): from 7 s (bands at 64 k-points) to 24 s (bands at 65 k-points) on 16 vCPUs, summing to 41 s.", "Together these used 86 vCPU-minutes."]}}